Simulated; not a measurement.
{"reaction": "[Hf(iPr)4]2 → 2 Hf(iPr)4", "what": "Splitting the dimer of tetraisopropylhafnium, in the gas", "ligands": {"iPr": "isopropyl"}, "about": "Each species is calculated as one uncharged molecule in vacuum, in its lowest form found, whatever its form in a real solid, liquid or vapour. Molecules are chosen to fill series, and some have never been made.", "series": ["Splitting the dimer of M(iPr)4, in the gas", "Splitting the dimer of HfZ4, in the gas"], "method": {"program": "The DFT code, in Gaussian basis sets, with all electrons and scalar relativity (X2C).", "structures": "Shapes, conformers and spins were searched with the learned potential OrbMol-v2. The lowest few of each spin were then relaxed in PBE0-D3(BJ), which also gave the harmonic vibrations. That used x2c-TZVPPall on C and H, and the energies' basis on other atoms.", "energies": "Single points on those structures, each with a search for lower electronic states, in x2c-TZVPPall (quadruple zeta from K on) with added diffuse functions, and with no counterpoise correction. Open shells are unrestricted, and so is a singlet where that lowers it. Each species has the spin that is lowest in ωB97M-V, which is the main method. ωB97M(2) is a double hybrid.", "thermal_terms": "An ideal gas at 1 bar, of rigid rotors with PBE0-D3(BJ)'s unscaled harmonic vibrations. The entropy of modes under about 100 cm⁻¹ is damped by Grimme's formula. Only one conformer counts, so entropies and free energies of floppy molecules are rough. All the methods share these terms, and the spin–orbit shift.", "charges_and_bond_orders": "Intrinsic charges and spin populations come from the DFT code's own form of intrinsic atomic orbitals, and bond orders are Wiberg–Mayer indices in similar orbitals.", "spin_orbit_coupling": "Its shift is that of self-consistent two-component PBE0, in a triple-zeta basis with spin–orbit core potentials on heavy atoms. A light degenerate radical has its first-order lowering instead, and a free F, Cl or Br atom has its hydride's shift plus that lowering (an atom's from the DFT code's built-in PBE atom)."}, "check_against_measurements": "This reaction counts as unchecked, as the check had too few cases like it. On 20 measured enthalpies of splitting dimers (halides of Li, Na, K, Al, Ga, In, Sn and Fe, and Al2Me6), ωB97M-V is off by a mean of 5 kJ/mol (3.1%), and passes the marks that were set beforehand.", "check_of_the_search": "Of 139 random reactions that were searched again, with 2.5 times the effort and other random starts, 0 of 263 species and 2 of 32 saddles came out over 4 kJ/mol lower. The largest fall in a barrier was 41 kJ/mol (13%). The reaction enthalpies moved by a mean of 0.1 kJ/mol (0.04%). That leaves out 1 whose repeat hadn't ended.", "products_less_reactants": {"enthalpy_at_298_K_kJ_per_mol": {"ωB97M-V": 34.8, "PBE0-D3(BJ)": 31.6, "r²SCAN-D4": 24.3, "ωB97M(2)": 32.5}, "agreement": "The 4 values agree on its sign. They span 10 kJ/mol, or 30% of ωB97M-V's.", "its_parts_kJ_per_mol": {"ωB97M-V electronic energy": 41.0, "spin–orbit shift": 0.1, "PBE0-D3(BJ) zero-point energy": -4.8, "heating to 298 K": -1.5}, "PBE0-D3(BJ)_entropy_at_298_K_J_per_mol_K": 210, "ωB97M-V_Gibbs_energy_at_1_bar_kJ_per_mol": {"298 K": -28, "500 K": -73, "700 K": -117}, "D3(BJ)_dispersion's_part_of_PBE0's_value_kJ_per_mol": 48.3}, "ceilings_on_the_rate": {"method": "A rough ceiling, as no path was searched: the equilibrium constant, times the rate at which the two products would rejoin if every collision of hard spheres 5 Å across did so, and at most kT/h. A barrier to rejoining, a change of spin or the need to line up makes the real rate lower, perhaps by powers of ten. It's the forward rate alone, in the high-pressure limit, so a small molecule at a reactor's pressure can be far slower, and a surface far faster. The rates aren't checked against measurements, and an error of 10 kJ/mol changes one 8-fold at 300 °C. The methods share their entropies, whose error can be tenfold too, and isn't in the spread.", "200 °C": "In every method it's at the cap that kT/h sets, 10^13.0 per s, so the energies don't limit it.", "300 °C": "In every method it's at the cap that kT/h sets, 10^13.1 per s, so the energies don't limit it.", "400 °C": "In every method it's at the cap that kT/h sets, 10^13.1 per s, so the energies don't limit it."}, "species": [{"species": "[Hf(iPr)4]2", "name": "tetraisopropylhafnium dimer", "formula": "C24H56Hf2", "spin": "singlet", "starts_relaxed": {"by the learned potential": 92, "by DFT, until clearly higher": 3}, "in_PBE0-D3(BJ)": {"bonds_to_the_centre": [{"ligand": "iPr", "count": 6, "distances_Å": {"Hf–C": 2.206}, "bond_order": 0.82, "relaxed_force_constant_N_per_m": 175, "ligand's_intrinsic_charge_e": -0.34}, {"ligand": "iPr", "count": 2, "distances_Å": {"Hf–C": 2.227}, "bond_order": 0.81, "relaxed_force_constant_N_per_m": 169, "ligand's_intrinsic_charge_e": -0.37}], "angles_degrees": {"C–Hf–C": [107, 109, 110, 115]}, "distance_between_the_centres_Å": 5.052, "bond_order_between_the_centres": 0.0, "centre's_charge_e": {"intrinsic": 1.42, "Bader": 2.22}, "dipole_moment_D": 0.18, "highest_filled_level_eV": -6.38, "orbital_gap_eV": 5.81, "zero_point_energy_kJ_per_mol": 1923.6, "entropy_at_298_K_J_per_mol_K": 1108, "strongest_harmonic_infrared_bands_[cm⁻¹,km/mol]": [[2934, 157], [3001, 900], [3052, 140], [3062, 380], [3091, 148]], "atoms_Å": "Hf 0.000 0.000 0.000; C -0.644 -2.408 -1.584; C 0.660 -1.663 -1.291; C 1.455 -1.391 -2.557; H -0.466 -3.398 -2.021; H -1.252 -2.577 -0.685; H -1.269 -1.859 -2.295; H 1.265 -2.291 -0.618; H 1.654 -2.309 -3.124; H 0.919 -0.716 -3.232; H 2.423 -0.931 -2.343; C -1.331 1.287 -2.431; C -1.694 1.049 -0.965; C -3.115 0.524 -0.823; H -0.306 1.647 -2.569; H -1.431 0.369 -3.019; H -1.988 2.033 -2.896; H -1.640 2.025 -0.452; H -3.220 -0.468 -1.275; H -3.425 0.438 0.220; H -3.841 1.176 -1.325; C -1.930 -0.865 2.375; C -0.457 -0.859 1.984; C 0.188 -2.223 2.220; H -2.075 -1.210 3.407; H -2.515 -1.534 1.736; H -2.383 0.128 2.304; H 0.059 -0.129 2.634; H -0.263 -2.995 1.590; H 0.067 -2.554 3.260; H 1.262 -2.223 2.010; C -2.576 3.242 2.846; C -1.096 2.994 2.556; C -0.385 2.439 3.784; H -2.709 3.988 3.636; H -3.081 2.329 3.190; H -3.126 3.597 1.970; H -1.043 2.236 1.754; H -0.894 1.552 4.183; H -0.355 3.173 4.596; H 0.648 2.151 3.576; Hf -0.173 4.785 1.610; C -1.038 7.902 1.844; C -1.193 6.535 2.492; C -0.778 6.552 3.964; H -1.614 8.674 2.371; H -1.374 7.906 0.804; H 0.006 8.231 1.850; H -2.255 6.243 2.442; H -1.368 7.268 4.551; H 0.271 6.843 4.082; H -0.902 5.578 4.452; C 2.720 4.244 2.972; C 2.020 4.974 1.834; C 2.419 6.448 1.793; H 2.553 3.165 2.939; H 2.374 4.597 3.949; H 3.806 4.401 2.948; H 2.347 4.516 0.881; H 2.135 6.966 2.715; H 1.958 6.992 0.962; H 3.504 6.571 1.686; C 0.231 5.769 -1.324; C -0.613 4.753 -0.559; C -2.105 4.966 -0.809; H -0.008 5.770 -2.396; H 0.059 6.791 -0.969; H 1.302 5.570 -1.234; H -0.349 3.748 -0.919; H -2.450 5.931 -0.422; H -2.342 4.957 -1.880; H -2.721 4.191 -0.344; C 2.758 0.682 1.064; C 1.669 1.442 0.303; C 2.239 2.094 -0.950; H 3.148 -0.157 0.476; H 3.619 1.324 1.291; H 2.405 0.275 2.016; H 1.288 2.233 0.970; H 3.102 2.734 -0.718; H 2.591 1.347 -1.667; H 1.508 2.718 -1.468"}}, {"species": "Hf(iPr)4", "name": "tetraisopropylhafnium", "formula": "C12H28Hf", "spin": "singlet", "starts_relaxed": {"by the learned potential": 32, "by DFT, until clearly higher": 2}, "in_PBE0-D3(BJ)": {"bonds_to_the_centre": [{"ligand": "iPr", "count": 4, "distances_Å": {"Hf–C": 2.214}, "bond_order": 0.82, "relaxed_force_constant_N_per_m": 179, "ligand's_intrinsic_charge_e": -0.36}], "angles_degrees": {"C–Hf–C": [108, 109, 110]}, "centre's_charge_e": {"intrinsic": 1.45, "Bader": 2.23}, "dipole_moment_D": 0.25, "highest_filled_level_eV": -6.37, "orbital_gap_eV": 5.9, "zero_point_energy_kJ_per_mol": 959.4, "entropy_at_298_K_J_per_mol_K": 659, "strongest_harmonic_infrared_bands_[cm⁻¹,km/mol]": [[878, 99], [3000, 459], [3057, 281], [3079, 86], [3093, 132]], "atoms_Å": "Hf 0.000 0.000 0.000; C 0.814 -2.387 -1.687; C 0.191 -1.017 -1.957; C -1.098 -1.138 -2.760; H 1.040 -2.927 -2.615; H 0.141 -3.029 -1.110; H 1.754 -2.321 -1.127; H 0.913 -0.419 -2.537; H -1.517 -0.163 -3.022; H -0.948 -1.685 -3.700; H -1.870 -1.681 -2.204; C 3.052 0.682 -0.374; C 2.004 0.585 0.731; C 1.956 1.867 1.561; H 2.805 1.474 -1.090; H 3.151 -0.245 -0.945; H 4.046 0.923 0.024; H 2.285 -0.245 1.403; H 1.238 1.810 2.385; H 1.675 2.730 0.949; H 2.932 2.102 2.005; C -1.214 -0.562 2.730; C -0.905 -1.380 1.476; C -2.148 -2.093 0.954; H -1.933 0.239 2.526; H -1.657 -1.179 3.523; H -0.320 -0.095 3.157; H -0.148 -2.136 1.732; H -2.917 -1.382 0.630; H -2.614 -2.722 1.724; H -1.930 -2.741 0.101; C -0.647 2.591 -1.382; C -1.241 1.821 -0.202; C -2.737 1.593 -0.375; H -0.776 2.048 -2.325; H -1.126 3.568 -1.520; H 0.425 2.784 -1.265; H -1.076 2.412 0.712; H -3.185 1.110 0.498; H -2.952 0.958 -1.241; H -3.281 2.533 -0.535"}}], "notes_on_the_results": {"remarks": ["The lowest dimer found is a loose pair, with no bonded bridge."]}, "run_times": ["search over shapes, conformers and spins, with the learned potential OrbMol-v2, 2 runs (41 to 82 atoms): 330 to 3,758 s each on 4 vCPUs (AMD EPYC).", "PBE0-D3(BJ) relaxations and vibrations, in the DFT code (82 atoms): 366 s on one H200.", "single points in four functionals, with PBE0's charges and bond orders, in the DFT code (82 atoms): 91 s on one H200.", "PBE0-D3(BJ) relaxations and vibrations, in the DFT code (41 atoms): 859 s on 16 vCPUs (AMD EPYC).", "single points in four functionals, with PBE0's charges and bond orders, in the DFT code (41 atoms): 339 s on 16 vCPUs (AMD EPYC).", "PBE0 single points without and with spin–orbit coupling, in the DFT code (82 atoms): 98 s on 32 vCPUs (AMD EPYC).", "PBE0 single points without and with spin–orbit coupling, in the DFT code (41 atoms): 38 s on 16 vCPUs (AMD EPYC)."]}